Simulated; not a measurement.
{"step": "a step that breaks Al144–O154, Si185–Si204 and H267–H268 and forms Ga137–O151, Ga142–O154, Ga150–H268, Si185–H268 and Si204–H267, which the search gave in place of the O vacancy + H₂ → 2 H on its cations", "site": "a vacancy of O", "place": "1.4 Å into the amorphous SiO₂ from interface 1, the metal face, (0001), of Al₀.₂₅Ga₀.₇₅N under SiO₂", "stack": "SiO₂ on the polar faces of Al₀.₂₅Ga₀.₇₅N", "model": "The clean cell has 266 atoms and is 11.5 × 11.5 Å in the plane. It repeats 12 Å of Al₀.₂₅Ga₀.₇₅N and 13 Å of amorphous SiO₂, with no vacuum. In the plane the Al₀.₂₅Ga₀.₇₅N has r²SCAN's lattice constant of GaN (a = 3.184 Å). About a quarter of each plane's cations are Al, at random, but its band edges are an ordered alloy's. The film is one small, fully bonded network of about 2.3 g/cm³, which stands in for the glass. Interface 1 has nine Ga–O and three Al–O bonds to the film. Interface 2 has seven N–Si and four N–Ga bonds to the film, with four Ga atoms in the film beside it. Both faces' bonding was chosen by counting electrons, to fill every bond and to offset the crystal's polarisation. The cell has one threefold Al atom and three threefold O atoms. The cell began with the bonds of a model of SiO₂ on the polar faces of GaN. That is one of 48 networks that were annealed by switching bonds under a model of springs, with six H atoms on chosen sorts of site. The learned potential PET-MAD relaxed the lowest, and r²SCAN chose among eight for a low energy, a clean gap, a small field in the channel and a usual density. The cell was aged until 47 anneals and pushes with PET-MAD proposed nothing that r²SCAN put 0.01 eV lower. r²SCAN then relaxed its atoms and its period. A real interface has many local structures, and this is only one.", "method": "Plane-wave PAW DFT in our DFT code, with waves that fade out about a cutoff of 510 eV and end at 561, the one k-point (¼, ¼, ¼) and 0.01 eV of Gaussian smearing. A model of springs sketched routes for this step, with its possible partners and the sides from which they meet. PET-MAD and another learned potential followed those, and proposed 4 routes. The meta-GGA r²SCAN took a single point at each one's top, and relaxed the ends of each, with all atoms free in a fixed lattice. It ran a climbing-image nudged elastic band of five inner images on 1 of them. The screened hybrid HSE06 then relaxed that route's ends and band again. The values in the double range-separated hybrid HISS are single points on HSE06's structures. The values in r²SCAN+rVV10 and the GGA RPBE are single points on r²SCAN's structures. The periodic images of each stage's fitted dipole are removed by this study's own model of layered dielectrics. Every functional's start, top and end were solved with a search for lower electronic states. This is one step at one site of one model, and another mechanism can be lower. The energies have no vibrations, tunnelling or temperature.", "known_errors": "Against 10 measured activation energies of H₂'s reaction with dangling bonds and of the H's loss, with zero-point terms, HSE06 was 0.35 eV off on average (16% of their size). That missed our marks, but beat predicting no change between like cases. The others' mean misses were: HISS 0.36 eV (17%), r²SCAN 0.39 eV (18%). At the Si and Ge of a channel, its barriers counted from H₂ in the gas were on average 0.33 eV too low (21%), and its energies to free an H atom 0.48 eV too high (18%). Some of the measured barriers count from H₂ dissolved in the oxide, which could move that first error by 0.1 eV (6%) either way. Those are all in Si, SiGe, SiC or SiO₂, and no other material's, passivant's or step's energy was checked. In 162 cases drawn at random, a wider search from another seed found a top over 0.1 eV lower in r²SCAN for 11, by up to 1.05 eV (65% of its barrier). In 124 cases, VASP's r²SCAN barrier on the same structures differed by 0.01 eV on average (0.9%). A site alone was relaxed once from the clean stack's structure, with no search for lower forms. ", "notes": ["The path was begun for the named step, so a more direct one between these ends can be much lower.", "In HSE06 and r²SCAN the step between the relaxed ends differs from its name, as Si185–Si204 also breaks, Si185–H268 also forms and Si185–H267 is parted at both ends.", "In HSE06 the start's H₂ is stretched, so it is bound to the site and not free.", "In HSE06 and r²SCAN an atom over 5 Å away moves by over 0.4 Å between the ends, so the energies may include a change in the stack itself.", "The two paths differ in whether Ga137–O151 and Ga142–O154 change, so some of the functionals' spread may come from that."], "conventions": "The reaction energy is the end's less the start's. Each is this route's own local minimum, with the reactants or the products side by side, and their lowest form can lie well under it. Atoms keep their numbers in the clean stack, but for added ones and the site's own H, which follow those, and z runs across the layers. Each near atom is given in one periodic image, so a bond may cross the cell's edge. An IAO charge is an atom's charge in our DFT code's intrinsic atomic orbitals.", "bonds_in_HSE06": {"broken": ["Al144–O154", "Si185–Si204", "H267–H268"], "formed": ["Ga137–O151", "Ga142–O154", "Ga150–H268", "Si185–H268", "Si204–H267"]}, "barrier_eV": {"HSE06": 1.02, "HISS": 1.11}, "reverse_barrier_eV": {"HSE06": 3.47, "HISS": 3.75}, "reaction_energy_eV": {"HSE06": -2.44, "HISS": -2.64}, "agreement_of_the_functionals": {"spread_of_the_barrier": "0.17 eV, or 17% of HSE06's barrier", "all_give_the_reaction_energy_one_sign": true}, "paths": {"HSE06": {"distance_along_it_angstrom": [0.0, 1.93, 4.06, 5.47, 7.86, 9.65, 11.46], "uncorrected_energy_eV": [0.0, 0.1, 0.17, 0.21, 1.02, -1.44, -2.44], "lengths_angstrom": {"Ga137–O151": [2.35, 2.2, 2.11, 2.08, 2.1, 2.11, 2.03], "Ga142–O154": [2.8, 2.35, 1.85, 1.82, 1.82, 1.83, 1.82], "Al144–O154": [1.78, 1.88, 2.91, 3.24, 3.34, 3.36, 3.56], "Ga150–H268": [3.7, 3.18, 3.37, 3.26, 1.75, 1.62, 1.92], "Si185–Si204": [2.55, 2.52, 2.56, 2.58, 3.01, 3.51, 4.05], "Si185–H267": [3.05, 3.77, 3.3, 2.6, 2.03, 2.24, 3.13], "Si185–H268": [3.75, 3.07, 2.88, 3.25, 2.72, 2.06, 1.6], "Si204–H267": [4.2, 4.42, 3.47, 3.06, 2.14, 1.51, 1.47], "H267–H268": [0.78, 0.74, 0.74, 0.74, 0.86, 1.9, 2.24]}}}, "rates": {"about": "Estimates as (kT/h) exp(−barrier/kT), with any zero-point term above, and with no entropy or tunnelling. They are for atoms that already lie as at that end, so the supply of a reactant isn't in them. A barrier under 0.15 eV has none, nor has a path with no top between its ends, or an end that is held or that lies over a dip. The isotope ratio is from the harmonic partition functions of the modes above. An error of 0.1 eV is a factor of 18 at 125 °C, and of 6 at 400 °C.", "forward at 125 °C": {"log10_per_second": {"HSE06": 0.0, "HISS": -1.2}, "spread_in_decades": 2.2, "rate_over_that_with_D_for_every_moving_H": 1.7}, "forward at 400 °C": {"log10_per_second": {"HSE06": 5.5, "HISS": 4.8}, "spread_in_decades": 1.3, "rate_over_that_with_D_for_every_moving_H": 1.7}, "reverse at 125 °C": {"log10_per_second": {"HSE06": -30.2, "HISS": -33.7}, "spread_in_decades": 7.6, "rate_over_that_with_D_for_every_moving_H": 1.7}, "reverse at 400 °C": {"log10_per_second": {"HSE06": -12.3, "HISS": -14.4}, "spread_in_decades": 4.4, "rate_over_that_with_D_for_every_moving_H": 1.4}}, "electrons_in_HSE06": {"gap of Al₀.₂₅Ga₀.₇₅N, eV": 3.72, "start": {"iao_charges": {"H267": 0.12, "H268": 0.03, "Si185": 1.35, "Si204": 1.37, "Ga150": 0.93}, "localised orbitals over the valence edge of Al₀.₂₅Ga₀.₇₅N": [{"eV": 0.32, "spin": "both", "filling": 1.0, "largest_shares": {"Si185": 0.24, "Si204": 0.21, "O238": 0.11, "O261": 0.09}}, {"eV": 4.71, "spin": "both", "filling": 0.0, "largest_shares": {"Ga150": 0.24, "Si185": 0.05, "Si204": 0.05, "N134": 0.04}}]}, "top": {"iao_charges": {"H267": 0.06, "H268": -0.02, "Si185": 1.41, "Si204": 1.41, "Ga150": 0.83}, "localised orbitals over the valence edge of Al₀.₂₅Ga₀.₇₅N": [{"eV": 1.26, "spin": "both", "filling": 1.0, "largest_shares": {"Si204": 0.18, "Si185": 0.17, "H267": 0.15, "H268": 0.11}}]}, "end": {"iao_charges": {"H267": -0.21, "H268": -0.18, "Si185": 1.66, "Si204": 1.54, "Ga150": 0.87}, "localised orbitals over the valence edge of Al₀.₂₅Ga₀.₇₅N": [{"eV": 5.07, "spin": "both", "filling": 0.0, "largest_shares": {"Ga150": 0.17, "H268": 0.14, "Si185": 0.07, "N134": 0.05}}]}}, "ends_in_HSE06": {"start": [{"atom": "H267", "bonds_angstrom": {"H268": 0.776}}, {"atom": "H268", "bonds_angstrom": {"H267": 0.776}}, {"atom": "Si185", "bonds_angstrom": {"O238": 1.62, "O228": 1.629, "O153": 1.667, "Si204": 2.554}, "bond_angles_degrees": [98.0, 103.5, 105.5, 112.5, 116.4, 120.6]}, {"atom": "Si204", "bonds_angstrom": {"O261": 1.611, "O241": 1.634, "O265": 1.637, "Si185": 2.554}, "bond_angles_degrees": [100.7, 101.1, 108.5, 112.1, 113.3, 118.7]}, {"atom": "Ga150", "bonds_angstrom": {"N134": 1.891, "N129": 1.892, "N135": 1.893}, "bond_angles_degrees": [113.6, 115.7, 116.4]}], "end": [{"atom": "H267", "bonds_angstrom": {"Si204": 1.469}}, {"atom": "H268", "bonds_angstrom": {"Si185": 1.6, "Ga150": 1.923}, "bond_angles_degrees": [118.9]}, {"atom": "Si185", "bonds_angstrom": {"O238": 1.594, "O153": 1.598, "H268": 1.6, "O228": 1.61}, "bond_angles_degrees": [101.8, 102.5, 108.7, 112.7, 114.4, 116.3]}, {"atom": "Si204", "bonds_angstrom": {"H267": 1.469, "O261": 1.616, "O241": 1.616, "O265": 1.63}, "bond_angles_degrees": [105.8, 108.8, 109.0, 109.8, 111.5, 111.8]}, {"atom": "Ga150", "bonds_angstrom": {"N129": 1.913, "N135": 1.913, "N134": 1.923, "H268": 1.923}, "bond_angles_degrees": [96.9, 106.4, 112.0, 113.0, 113.1, 114.5]}]}, "near_atoms_in_HSE06_angstrom": {"start": {"H268": [2.38, -0.28, 0.45], "H267": [2.05, 0.42, 0.41], "Ga150": [-0.46, 0.8, -1.67], "H155": [0.79, -2.16, 0.26], "N135": [0.88, -0.49, -2.01], "O241": [-1.84, -0.83, 0.4], "O153": [1.15, 2.09, 0.14], "Si185": [-0.22, 2.35, 1.05], "Si204": [-2.09, 0.61, 1.13], "N134": [-2.23, 0.28, -2.1], "Ga142": [2.65, 0.0, -1.5], "Ga147": [-2.58, -1.43, -1.21], "N129": [-0.05, 2.58, -2.15], "O154": [4.73, -0.48, 0.33], "O261": [-3.26, 1.39, 0.35], "O238": [-1.04, 3.52, 0.27], "Al136": [1.63, 2.93, -1.37], "O235": [1.12, -0.42, 3.75], "O228": [0.36, 2.85, 2.48], "Ga120": [0.88, -0.53, -3.97], "N121": [3.1, 1.81, -1.95], "Al145": [-1.32, 3.8, -1.41], "O254": [-1.15, -1.85, 3.67], "O265": [-2.74, 0.47, 2.63], "Si207": [-0.32, -0.71, 4.48], "Ga119": [-2.25, 0.25, -4.01], "N105": [-0.46, 0.74, -4.59], "Si178": [4.85, -0.89, 1.9], "Ga114": [-0.02, 2.56, -4.05], "O223": [3.6, -0.5, 2.9], "O211": [-1.21, 0.61, 4.81], "Si189": [0.83, 4.32, 3.01], "Si181": [-4.28, 0.81, 3.01], "Ga137": [4.93, 2.4, -1.49], "O242": [-0.08, 5.39, 2.25], "Al144": [5.59, -0.72, -1.21], "O151": [-5.17, 3.44, 0.11]}, "top, those over 0.1 Å from the start": {"H268": [0.0, 0.0, 0.0], "H267": [-0.41, 0.54, 0.54], "Ga150": [-0.25, 0.7, -1.59], "N135": [1.15, -0.55, -2.01], "O241": [-2.26, -0.98, 0.56], "O153": [1.26, 2.31, 0.32], "Si185": [-0.14, 2.44, 1.18], "Si204": [-2.41, 0.46, 1.28], "N134": [-2.05, 0.23, -2.04], "Ga142": [2.87, -0.02, -1.22], "Ga147": [-2.46, -1.49, -1.21], "N129": [0.09, 2.52, -2.06], "O154": [3.38, -0.32, 0.5], "Al136": [1.77, 2.92, -1.26], "O235": [0.99, -0.43, 3.74], "O228": [0.3, 2.94, 2.65], "Ga120": [1.06, -0.56, -3.93], "N121": [3.25, 1.8, -1.86], "Al145": [-1.2, 3.75, -1.36], "O254": [-1.31, -1.77, 3.59], "O265": [-3.32, 0.31, 2.63], "Si207": [-0.47, -0.65, 4.4], "Ga119": [-2.1, 0.21, -3.96], "N105": [-0.31, 0.7, -4.55], "Si178": [4.27, -0.74, 1.76], "Ga114": [0.12, 2.52, -3.97], "O223": [3.5, -0.62, 3.16], "O211": [-1.33, 0.71, 4.61], "Si189": [0.7, 4.44, 3.13], "Si181": [-4.83, 0.86, 2.84], "Ga137": [5.06, 2.41, -1.38], "O242": [-0.21, 5.45, 2.3], "Al144": [5.88, -0.79, -1.65], "O151": [-5.28, 3.38, 0.09]}, "end, those over 0.1 Å from the start": {"H268": [-0.02, 1.17, 0.43], "H267": [-1.37, 0.24, 1.96], "Ga150": [-0.23, 0.82, -1.45], "H155": [0.62, -2.16, 0.34], "N135": [1.11, -0.47, -1.91], "O241": [-2.67, -1.37, 0.52], "O153": [1.76, 2.89, 0.27], "Si185": [0.32, 2.66, 0.91], "Si204": [-2.7, -0.01, 1.39], "N134": [-1.99, 0.25, -1.96], "Ga142": [2.88, 0.01, -1.23], "Ga147": [-2.48, -1.53, -1.27], "N129": [0.2, 2.58, -2.06], "O154": [3.12, -0.52, 0.49], "O261": [-3.13, 1.27, 0.5], "O238": [-0.88, 3.5, 0.29], "Al136": [1.94, 3.07, -1.44], "O235": [0.86, -0.48, 3.72], "Ga120": [1.06, -0.5, -3.86], "N121": [3.32, 1.81, -1.91], "Al145": [-1.12, 3.81, -1.39], "O254": [-1.41, -1.9, 3.57], "O265": [-3.79, -0.09, 2.6], "Si207": [-0.61, -0.73, 4.36], "Ga119": [-2.05, 0.25, -3.9], "N105": [-0.28, 0.74, -4.54], "Si178": [4.08, -0.82, 1.74], "Ga114": [0.17, 2.55, -3.96], "O223": [3.33, -0.74, 3.15], "O211": [-1.51, 0.6, 4.56], "Si189": [0.72, 4.33, 3.12], "Si181": [-5.12, 0.79, 2.82], "Ga137": [5.12, 2.42, -1.38], "O242": [-0.18, 5.37, 2.31], "Al144": [5.93, -0.77, -1.69], "O151": [-5.24, 3.29, 0.08]}}, "run_times": ["r²SCAN relaxation in our DFT code (266 atoms): 43 s on 16 vCPUs (AMD EPYC).", "r²SCAN single point with a search for lower states in our DFT code, 5 runs (265 to 267 atoms): 140 to 379 s each on 16 vCPUs (AMD EPYC, AMD EPYC 9755, Intel Xeon 6975P-C).", "sketches of the reaction's routes from a model of springs: 5 s on 2 vCPUs (AMD EPYC).", "searches for saddles and their ends with a learned potential, and not DFT (267 atoms): 59 s on one shared H100.", "r²SCAN single point in our DFT code, 4 runs (267 atoms): 51 to 72 s each on 16 vCPUs (AMD EPYC, Intel Xeon).", "r²SCAN relaxation of a reaction's end in our DFT code, 9 runs (265 to 267 atoms): 82 to 435 s each on 16 vCPUs (AMD EPYC, Intel Xeon).", "search of the reaction's routes with the learned potential PET-MAD (267 atoms): 914 s on 16 vCPUs (AMD EPYC).", "r²SCAN elastic band in our DFT code (267 atoms): 1,064 s on 16 vCPUs (AMD EPYC).", "HSE06 relaxation in our DFT code (266 atoms): 25 s on one H100.", "HSE06 single point with a search for lower states in our DFT code (266 atoms): 35 s on one H200.", "HSE06 relaxation of a reaction's end in our DFT code, 3 runs (265 to 267 atoms): 454 to 1,801 s each on 16 vCPUs (AMD EPYC, AMD EPYC 9755, Intel Xeon 6975P-C).", "HSE06 elastic band in our DFT code (267 atoms): 3,742 s on 32 vCPUs (AMD EPYC).", "HSE06 single point with a search for lower states in our DFT code, 3 runs (267 atoms): 885 to 1,444 s each on 32 vCPUs (AMD EPYC, Intel Xeon).", "HSE06 single point with a search for lower states in our DFT code (265 atoms): 37 s on one H100.", "HISS single point with a search for lower states in our DFT code, 3 runs (267 atoms): 731 to 1,319 s each on 32 vCPUs (AMD EPYC, Intel Xeon).", "HISS single point with a search for lower states in our DFT code, 2 runs (265 to 266 atoms): 53 to 73 s each on one H100.", "RPBE single point with a search for lower states in our DFT code, 5 runs (265 to 267 atoms): 100 to 183 s each on 16 vCPUs (AMD EPYC, AMD EPYC 9755, Intel Xeon 6975P-C).", "r²SCAN+rVV10 single point with a search for lower states in our DFT code, 5 runs (265 to 267 atoms): 140 to 338 s each on 16 vCPUs (AMD EPYC, AMD EPYC 9755, Intel Xeon).", "r²SCAN displacements of hydrogen in our DFT code, 3 runs (267 atoms): 521 to 1,135 s each on 16 vCPUs (Intel Xeon, Intel Xeon 6975P-C)."]}